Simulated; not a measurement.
{"formula": "FeTaO4", "space_group": "Pbcn", "property": "lattice thermal conductivity", "of": {"temperature_K": 600}, "method": {"name": "the phonons' Boltzmann equation with three-phonon, four-phonon and isotope scattering but none by spins, and wave-like tunnelling between branches, on forces from r²SCAN+U", "program": "The DFT code, phono3py 4.13 and FourPhonon 1.3, with our own scripts for the force constants", "known_error": "In our test of r²SCAN near 300 K on 7 crystals with such strongly damped phonons, it was typically a factor of 1.4 from the measured value, and mostly too low. None of those was a metal or a magnet, or held hydrogen."}, "notes": ["The crystal is taken as perfectly ordered, and any mixing of its elements on one kind of site, as in a solid solution, would usually lower the conductivity, and greatly if their masses differ widely.", "The conductivity is a mean over directions, for the perfect lattice as it is at 0 K, whether or not that survives to this temperature.", "The force constants were fitted to the forces in 58 randomly displaced supercells, with Born charges found by perturbation theory with PBEsol+U, on the crystal as relaxed in that, with a U of 3.5 eV on Fe.", "The forces are those of the antiferromagnetic state that was calculated, at 0 K. Heat that the spins carry is left out, and so is their scattering of phonons. That scattering would lower the lattice's part, above all where the spins are disordered. In our test at 300 K, MnF₂, MnO and MnTe, and NiO and Fe₂O₃ with a U, came out at 0.7 to 1.4 times their measured conductivities, but Cr₂O₃ at 3.4 times.", "The strongest bonds set the cubic forces' share, which says little of a loosely held atom.", "The carriers' medians are weighted by the heat that each mode carries, and that of the free path needn't be the product of the other two. These medians follow whichever modes still carry the heat, so more scattering can raise them.", "Branches are counted from the lowest at each wavevector.", "The phonons' mesh has 315 wavevectors, and a listed mode's share of the heat is that of all its equivalent wavevectors together. The modes nearest Γ also stand for the longer waves that the mesh misses, so their shares, and those of the lowest frequencies, depend on the mesh.", "Tunnelling between branches is in the conductivity, and is left out of the shares of the heat and of the medians.", "The heat capacity and the diffusivity too are the vibrations' alone.", "Wavevectors q are in the reciprocal axes of the conventional cell.", "The values leave out spin–orbit coupling.", "The remaining notes are on the crystal's structure and ground state.", "In our tests on oxides, the gap in r²SCAN with a U missed measured ones by 0.5 eV on average, and was about as often too wide as too narrow.", "r²SCAN+U can choose the wrong magnetic order, or give one to a crystal that really has none."], "caution": "Some of these results are doubtful; see the notes after them.", "values": {"conductivity_W_per_m_K": 3.4, "conductivity_by_axis_W_per_m_K": {"a": 3.1, "b": 3.4, "c": 3.7}, "isotopically_pure_conductivity_W_per_m_K": 3.4, "conductivity_in_100_nm_grains_W_per_m_K": 2.9, "conductivity_by_axis_within_one_100_nm_grain_W_per_m_K": {"a": 2.6, "b": 2.9, "c": 3.1}, "frequency_below_which_heat_is_carried_in_100_nm_grains_cm-1": {"50%": 83, "90%": 316}, "percent_of_heat_by_the_lowest_three_branches_in_100_nm_grains": 51, "lattice_thermal_diffusivity_mm2_per_s": 0.98, "isochoric_heat_capacity_MJ_per_m3_K": 3.46, "heat_carriers": {"median_free_path_nm": 12, "median_speed_km_per_s": 2.9, "median_lifetime_ps": 4.3, "percent_of_heat_capacity_that_carries_half_the_heat": 0.8}, "frequency_below_which_heat_is_carried_cm-1": {"50%": 66, "90%": 253}, "percent_of_heat_by_frequency_cm-1": {"0 to 50": 33, "50 to 100": 33, "100 to 150": 14, "150 to 200": 8, "200 to 250": 2, "250 to 300": 2, "300 to 350": 2, "350 to 400": 2, "400 to 450": 1, "over 450": 4}, "percent_of_heat_by_branch": {"1": 27, "2": 16, "3": 17, "4": 4, "5": 4, "6": 3, "7 to 72": 29}, "modes_that_carry_the_most_heat": [{"branch": 3, "at": "q = (0, 0, 1/5)", "equivalent_wavevectors": 2, "frequency_cm-1": 44, "speed_km_per_s": 6.2, "lifetime_ps": 17, "percent_of_heat": 3.7}, {"branch": 1, "at": "q = (1/9, 1/7, 0)", "equivalent_wavevectors": 4, "frequency_cm-1": 34, "speed_km_per_s": 2.8, "lifetime_ps": 33, "percent_of_heat": 3.3}, {"branch": 1, "at": "q = (1/9, 1/7, 1/5)", "equivalent_wavevectors": 8, "frequency_cm-1": 41, "speed_km_per_s": 2.9, "lifetime_ps": 16, "percent_of_heat": 3.0}, {"branch": 1, "at": "q = (0, 1/7, 1/5)", "equivalent_wavevectors": 4, "frequency_cm-1": 37, "speed_km_per_s": 3.3, "lifetime_ps": 22, "percent_of_heat": 2.9}, {"branch": 1, "at": "q = (1/9, 0, 1/5)", "equivalent_wavevectors": 4, "frequency_cm-1": 33, "speed_km_per_s": 3.0, "lifetime_ps": 27, "percent_of_heat": 2.9}, {"branch": 3, "at": "q = (1/9, 0, 0)", "equivalent_wavevectors": 2, "frequency_cm-1": 48, "speed_km_per_s": 5.8, "lifetime_ps": 11, "percent_of_heat": 2.8}, {"branch": 3, "at": "q = (0, 1/7, 0)", "equivalent_wavevectors": 2, "frequency_cm-1": 52, "speed_km_per_s": 5.9, "lifetime_ps": 9.6, "percent_of_heat": 2.7}, {"branch": 1, "at": "q = (0, 0, 1/5)", "equivalent_wavevectors": 2, "frequency_cm-1": 22, "speed_km_per_s": 3.3, "lifetime_ps": 32, "percent_of_heat": 2.0}], "heat_capacity_weighted_anharmonic_linewidth_percent_of_frequency": 5.6, "cubic_forces_at_classical_thermal_displacements_percent_of_harmonic": 20, "four_phonon_percent_of_heat_carrying_phonons_scattering": 9, "tunnelling_percent_of_conductivity": 24}, "structure": {"cell": {"a": 4.678, "b": 5.633, "c": 10.066}, "sites": [["Fe", "4a", 0, 0, 0], ["Ta", "4c", 0, 0.332, 0.25], ["O", "8d", 0.2126, 0.2712, 0.0856], ["O", "8d", 0.2276, 0.0381, 0.3293]], "relaxed_in": "r²SCAN+U (U = 2.5 eV on Fe)", "starting_structure": "a calculated one from the Alexandria database"}, "ground_state": {"method": "r²SCAN+U", "program": "dft", "energy_above_hull_meV_per_atom": 10, "magnetic_order": "antiferromagnetic"}, "notes_on_the_results": {"notes": ["The conductivity would be 7% higher without four-phonon scattering, and 1% higher in the relaxation-time approximation.", "Our own correction for the longest sound waves, which phono3py's mesh samples poorly, gives 11% of the conductivity.", "The grains' walls are taken to scatter every phonon. The conductivity in grains includes 0.82 W/(m K) of tunnelling, which was calculated again with the walls' scattering added to the modes' widths. The values by axis within one grain include tunnelling.", "Tunnelling isn't calculated again for the mean values without four-phonon scattering and with one isotope of each element, but is held at 0.82 W/(m K).", "By the fitted force constants, the lowest optical mode at Γ is 79 cm⁻¹, moving the atoms mostly along b, with 91% of its kinetic energy on Ta; and the lowest mode of the waves that double the cell, at q = (0, 0, 1/2), is 52 cm⁻¹, moving the atoms mostly along b, with 71% of its kinetic energy on Ta, 16% on O and 13% on Fe. A mode can be low because its atoms are heavy, so these shares needn't show which atom is held most loosely.", "At 600 K its phonons are strongly damped. Heat then also shifts their frequencies, which is left out, and can change the value by a third or more.", "A separate calculation of its harmonic spectrum, by frozen waves, found no imaginary mode at its own wavevectors.", "The remaining notes are on the crystal's structure and ground state.", "The crystal lies 10 meV per atom above another structure of this formula, one from the Materials Project in space group P2/c."]}, "run_times": {"this_property": ["Drawing of randomly displaced supercells: 2 s on 4 vCPUs (AMD EPYC).", "r²SCAN+U single point, 62 runs (spin-polarised): from 13 s (96 atoms, 4 k-points) to 2.3 min (120 atoms, 6 k-points) on 16 vCPUs, summing to 41 min.", "PBEsol+U single point (24 atoms, 40 k-points, spin-polarised): 38 s on 4 vCPUs (Intel Xeon).", "PBEsol+U single point (24 atoms, 150 k-points, spin-polarised): 25 s on 16 vCPUs (Intel Xeon).", "PBEsol+U relaxation (24 atoms, 40 k-points, spin-polarised, 5 steps): 19 s on 16 vCPUs (Intel Xeon).", "PBEsol+U single point with band energies, 2 runs (24 atoms, 150 k-points, spin-polarised): 27 s (bands at 104 k-points) and 29 s (bands at 21 k-points) on 16 vCPUs (Intel Xeon).", "PBEsol+U DFPT permittivity and Born charges with their ground state (24 atoms, 60 k-points, further k-points of its own for the field's response, spin-polarised): 1.8 min on 16 vCPUs (Intel Xeon).", "phono3py and FourPhonon, phonon Boltzmann transport with three-phonon scattering and randomly sampled four-phonon processes, after a fit of force constants to given forces (24 atoms, 315 three-phonon q-points): 6.0 min on 16 vCPUs (AMD EPYC).", "Together these used 14 vCPU-hours."]}}